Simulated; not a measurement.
{"material": "amorphous Ge₃₆Sb₂₈Te₃₆", "family": "selector and phase-change alloys", "design": {"base": "Ge", "second": "Te", "second_percent": 36, "third": "Sb", "third_percent": 28, "fourth": null, "fourth_percent": 0}, "nominal_atomic_percent": {"Ge": 36.0, "Sb": 28.0, "Te": 36.0}, "method": "One cell of this glass, which learned potentials quenched from the melt and DFT then relaxed. One cell's values scatter about the glass's. The melts were cooled under a load, which was chosen to bring six trial glasses near their measured densities. So fast a quench leaves more disorder than a real glass has, and the composition may really crystallise or unmix. The cells were relaxed in r²SCAN+rVV10 at one k-point, without spin, first by VASP and then more tightly by our DFT code, which moved this cell's atoms by up to 0.09 Å. The density, the neighbours, the spectrum and HSE06's levels are our DFT code's, of the cells as it left them. The moduli, the formation energy and any dielectric constant are VASP's, of the cells as VASP had left them. A cell counts as relaxed if no force is over 0.15 eV/Å. A learned potential proposes how the ions follow a strain or a field, and directions in which it slides are pinned. That can leave one cell's modulus a fifth too high. The moduli are Voigt's averages, an upper bound. Neighbours are counted within 0.4 Å of the sum of their covalent radii but not across four-membered rings, and their means are over the atoms. The mean bond length averages each kind of bond's median. The formation energy is from the elements' crystals and molecules, whose runs had their own cutoff and k-meshes, with no correction. The electrons' responses are plain r²SCAN's. The spectrum is our DFT code's, of independent electrons on a 2×2×2 mesh, with the empty bands raised by HSE06's shift. Tauc's line is fitted where α is 100,000 to 400,000 per cm. The index is at 1550 nm, from that spectrum alone. The index leaves out the defects' absorption, below the Tauc gap or under 0.25 eV in r²SCAN. A nearly gapless cell's index can be a fifth from the others'. In plain r²SCAN this cell's gap is 0.36 eV at Γ, but 0.13 eV on the spectrum's mesh, so a gap at Γ overstates its band gap.", "check_against_measurements": {"summary": "Against measurements on chalcogenide films and glasses, this method's mean error, and its root-mean-square error in a change, were: density 3% low and 4% (32 cases, and 1 with no value); Young's modulus 14% low and 20% (32 cases); index 7% high and 11% (18 cases); dielectric constant κ 4% high and 24% (8 cases, and 2 with no value); Tauc gap 22% low and 29% (27 cases). Over amorphous materials of all sorts, they were 1% high and 2% for 50 bond lengths, and 1% high and 13% for 53 coordination numbers. Between like materials the Tauc gap did no better than predicting no change. There were too few cases to judge dielectric constant κ. No formation energy or thermal conductivity was compared. The check didn't have our DFT code's relaxation, spectra and levels, so the errors with those are untested.", "properties": {"density": {"bar": "met", "least_change_taken_as_resolved": "10%"}, "Young's modulus": {"bar": "missed, with an error in a change of 20%, against a bar of 13% and 44% for predicting no change", "least_change_taken_as_resolved": "22%"}, "refractive index": {"bar": "missed, with an error in a change of 11%, against a bar of 3.5% and 22% for predicting no change", "least_change_taken_as_resolved": "13%"}, "mean bond length": {"bar": "missed, with an error in a change of 2.7% among films, against a bar of 2% and 22% for predicting no change", "least_change_taken_as_resolved": "4%"}, "mean coordination number": {"bar": "missed, with an error in a change of 13% (15% among films), against a bar of 10% and 69% for predicting no change", "least_change_taken_as_resolved": "17%"}}, "failed": {"Tauc gap, between like materials": "an error in a change of 29%, against a bar of 9% and 24% for predicting no change"}}, "atoms_in_the_cell": {"Ge": 36, "Sb": 28, "Te": 36}, "density_g_per_cm3": 5.753, "youngs_modulus_gpa": null, "mean_coordination": 3.12, "mean_bond_length_angstrom": 2.742, "formation_energy_ev_per_atom": 0.088, "refractive_index": 5.445, "tauc_gap_ev": 0.335, "bulk_modulus_gpa": null, "shear_modulus_gpa": null, "hse06_gap_between_levels_at_gamma_ev": 0.511, "failures": ["It gave no response to a field. As VASP had left it, its gap in r²SCAN is under 0.25 eV, which is too narrow for a finite field."], "structure_from_the_learned_potential": {"cubic_cell_side_angstrom": 14.488, "positions_angstrom": {"Ge": [[13.055, 5.001, 4.482], [12.778, 5.968, 6.735], [9.162, 14.052, 7.414], [0.471, 8.876, 7.822], [11.637, 7.69, 13.836], [11.408, 2.927, 8.423], [0.915, 3.306, 1.67], [11.783, 13.666, 6.756], [11.631, 5.901, 2.653], [10.748, 14.437, 11.113], [11.17, 8.232, 3.239], [5.97, 7.717, 10.296], [2.075, 11.257, 13.213], [7.922, 13.83, 14.179], [7.449, 14.364, 3.572], [3.519, 2.106, 13.059], [9.316, 6.238, 9.64], [7.943, 12.478, 10.602], [0.396, 7.561, 11.69], [12.915, 11.418, 1.414], [8.536, 1.017, 5.454], [0.711, 7.597, 1.961], [13.185, 6.506, 0.891], [4.404, 12.913, 12.324], [3.779, 7.756, 7.539], [6.8, 11.082, 6.492], [9.92, 10.901, 8.89], [12.675, 2.589, 4.853], [3.571, 14.125, 1.959], [14.348, 4.922, 8.39], [3.253, 6.586, 9.604], [0.809, 6.967, 9.369], [0.913, 13.445, 12.285], [12.819, 1.438, 7.03], [1.547, 5.863, 13.331], [3.363, 10.64, 0.769]], "Sb": [[4.491, 0.382, 6.269], [12.758, 3.995, 10.446], [1.463, 11.171, 8.903], [6.868, 10.076, 13.484], [9.281, 6.322, 13.705], [3.068, 10.534, 5.247], [7.042, 3.588, 11.594], [0.632, 1.105, 8.332], [3.586, 3.92, 9.455], [1.826, 7.967, 5.756], [3.978, 7.971, 1.223], [4.106, 10.375, 7.961], [9.861, 4.363, 11.67], [7.274, 9.919, 3.217], [9.131, 8.471, 4.966], [11.416, 14.229, 2.829], [5.163, 3.288, 3.33], [6.001, 7.026, 6.351], [2.421, 9.321, 11.4], [6.993, 7.866, 1.168], [1.56, 13.275, 6.797], [12.099, 0.855, 0.244], [12.862, 9.271, 12.028], [1.797, 3.49, 7.201], [12.504, 8.66, 6.829], [4.922, 8.615, 4.147], [10.255, 2.207, 3.779], [9.648, 4.48, 1.616]], "Te": [[1.025, 5.227, 3.584], [11.289, 8.504, 9.401], [13.639, 9.007, 3.752], [10.326, 4.957, 7.099], [4.057, 7.365, 12.754], [9.601, 1.377, 13.503], [7.471, 8.747, 8.082], [3.522, 3.929, 0.704], [6.6, 13.293, 8.083], [5.328, 12.985, 4.324], [12.486, 12.832, 13.564], [5.568, 12.054, 0.791], [9.311, 1.593, 9.318], [8.384, 8.214, 11.583], [6.751, 1.6, 1.721], [13.14, 1.301, 11.319], [2.94, 14.191, 10.496], [6.532, 2.592, 6.022], [9.704, 11.129, 6.102], [12.14, 12.513, 9.139], [13.794, 12.628, 5.312], [9.183, 11.657, 13.057], [0.055, 9.846, 14.414], [1.736, 3.671, 11.633], [6.291, 4.856, 13.964], [10.708, 9.577, 1.002], [13.673, 4.212, 14.25], [6.532, 0.051, 11.858], [9.046, 12.686, 2.408], [6.754, 5.234, 9.237], [5.661, 10.857, 10.919], [14.162, 1.319, 3.124], [1.848, 12.023, 2.444], [7.751, 5.766, 3.213], [2.957, 1.593, 4.033], [1.687, 0.602, 14.358]]}}, "structure_relaxed_by_dft": {"cubic_cell_side_angstrom": 14.525, "positions_angstrom": {"Ge": [[13.14, 5.142, 4.519], [12.908, 6.013, 6.809], [9.236, 13.934, 7.349], [0.371, 8.951, 7.943], [11.803, 7.79, 13.916], [11.483, 2.977, 8.415], [0.974, 3.519, 1.751], [11.879, 13.876, 6.845], [11.688, 5.981, 2.679], [10.649, 14.446, 11.042], [11.103, 8.301, 3.273], [5.785, 7.448, 10.116], [2.192, 11.332, 13.261], [7.941, 13.928, 14.178], [7.484, 14.433, 3.516], [3.359, 1.755, 12.873], [9.274, 6.467, 9.434], [8.01, 12.672, 10.648], [0.467, 7.532, 11.846], [12.858, 11.491, 1.47], [8.593, 0.959, 5.439], [0.71, 7.835, 2.15], [13.313, 6.669, 0.997], [4.46, 12.808, 12.384], [3.549, 7.533, 7.438], [6.847, 11.057, 6.308], [9.867, 10.977, 8.978], [12.778, 2.696, 4.836], [3.494, 14.212, 1.867], [14.504, 4.936, 8.461], [3.271, 6.439, 9.568], [0.831, 7.029, 9.492], [0.802, 13.358, 12.311], [12.982, 1.566, 7.059], [1.655, 5.766, 13.383], [3.418, 10.669, 0.845]], "Sb": [[4.613, 0.363, 6.312], [12.811, 3.927, 10.527], [1.401, 11.229, 8.96], [6.946, 10.066, 13.479], [9.521, 6.399, 13.723], [3.035, 10.583, 5.46], [7.383, 3.51, 11.493], [0.767, 1.273, 8.338], [3.672, 3.79, 9.595], [1.579, 8.099, 5.747], [3.931, 7.884, 1.229], [3.965, 10.145, 8.148], [10.058, 4.683, 11.486], [7.269, 9.835, 3.287], [9.112, 8.404, 5.088], [11.401, 14.378, 2.784], [5.062, 3.245, 3.266], [5.772, 6.913, 6.136], [2.514, 9.286, 11.562], [6.987, 7.687, 1.276], [1.567, 13.367, 6.864], [12.126, 0.899, 0.151], [13.078, 9.368, 12.191], [2.034, 3.626, 7.198], [12.419, 8.644, 7.025], [4.801, 8.731, 4.15], [10.304, 2.301, 3.828], [9.797, 4.438, 1.6]], "Te": [[1.111, 5.353, 3.668], [11.267, 8.552, 9.611], [13.509, 9.145, 3.876], [10.441, 4.974, 7.036], [4.25, 7.431, 12.882], [9.596, 1.439, 13.482], [7.229, 8.652, 7.864], [3.501, 3.743, 0.669], [6.449, 13.141, 8.013], [5.355, 13.095, 4.221], [12.509, 12.847, 13.649], [5.644, 12.08, 0.751], [9.382, 1.56, 9.162], [8.075, 7.906, 11.648], [6.801, 1.648, 1.679], [13.082, 1.168, 11.241], [2.919, 14.249, 10.68], [6.575, 2.539, 6.0], [9.658, 11.118, 6.178], [12.118, 12.551, 9.204], [13.806, 12.844, 5.345], [9.23, 11.707, 13.0], [0.108, 10.003, 0.044], [1.636, 3.59, 11.637], [6.311, 4.72, 13.765], [10.677, 9.638, 0.999], [13.836, 4.394, 14.316], [6.431, 0.133, 11.994], [9.115, 12.742, 2.402], [6.683, 5.071, 9.119], [5.856, 10.889, 10.956], [14.208, 1.488, 3.002], [1.894, 12.098, 2.531], [7.819, 5.677, 3.246], [2.945, 1.504, 4.027], [1.495, 0.494, 14.373]]}}, "structure_as_vasp_had_left_it": {"cubic_cell_side_angstrom": 14.538, "positions_angstrom": {"Ge": [[13.157, 5.148, 4.518], [12.921, 6.016, 6.814], [9.254, 13.941, 7.352], [0.385, 8.963, 7.944], [11.79, 7.789, 13.913], [11.495, 2.978, 8.42], [0.966, 3.526, 1.743], [11.903, 13.887, 6.836], [11.696, 5.983, 2.679], [10.672, 14.45, 11.054], [11.114, 8.308, 3.274], [5.793, 7.478, 10.135], [2.182, 11.355, 13.271], [7.94, 13.932, 14.197], [7.485, 14.444, 3.522], [3.371, 1.806, 12.955], [9.286, 6.454, 9.429], [8.002, 12.68, 10.656], [0.455, 7.545, 11.851], [12.851, 11.497, 1.47], [8.6, 0.961, 5.446], [0.707, 7.85, 2.118], [13.311, 6.674, 0.983], [4.447, 12.823, 12.393], [3.562, 7.536, 7.443], [6.868, 11.055, 6.314], [9.886, 10.995, 8.976], [12.8, 2.698, 4.834], [3.509, 14.202, 1.918], [14.518, 4.937, 8.471], [3.271, 6.442, 9.579], [0.832, 7.035, 9.496], [0.804, 13.397, 12.319], [13.001, 1.571, 7.06], [1.654, 5.791, 13.404], [3.41, 10.676, 0.842]], "Sb": [[4.593, 0.351, 6.328], [12.822, 3.937, 10.537], [1.431, 11.233, 8.983], [6.94, 10.06, 13.495], [9.501, 6.39, 13.724], [3.052, 10.606, 5.456], [7.367, 3.499, 11.487], [0.772, 1.281, 8.359], [3.688, 3.787, 9.621], [1.592, 8.114, 5.737], [3.938, 7.89, 1.229], [3.998, 10.152, 8.15], [10.055, 4.658, 11.492], [7.275, 9.848, 3.287], [9.119, 8.403, 5.092], [11.418, 14.379, 2.786], [5.079, 3.246, 3.313], [5.796, 6.906, 6.148], [2.499, 9.311, 11.56], [7.005, 7.695, 1.275], [1.591, 13.387, 6.885], [12.139, 0.902, 0.147], [13.067, 9.38, 12.187], [2.051, 3.634, 7.211], [12.442, 8.657, 7.021], [4.808, 8.723, 4.153], [10.318, 2.3, 3.827], [9.801, 4.43, 1.605]], "Te": [[1.115, 5.364, 3.661], [11.279, 8.563, 9.605], [13.529, 9.159, 3.865], [10.444, 4.981, 7.041], [4.241, 7.442, 12.882], [9.595, 1.439, 13.505], [7.26, 8.656, 7.873], [3.5, 3.754, 0.678], [6.475, 13.146, 8.019], [5.353, 13.096, 4.232], [12.509, 12.858, 13.654], [5.631, 12.099, 0.751], [9.393, 1.556, 9.171], [8.103, 7.942, 11.651], [6.785, 1.645, 1.688], [13.104, 1.175, 11.255], [2.917, 14.268, 10.686], [6.579, 2.545, 6.011], [9.686, 11.124, 6.171], [12.145, 12.57, 9.206], [13.847, 12.86, 5.345], [9.228, 11.706, 13.022], [0.091, 10.013, 0.034], [1.643, 3.606, 11.662], [6.297, 4.731, 13.755], [10.668, 9.639, 0.996], [13.84, 4.395, 14.317], [6.427, 0.131, 12.007], [9.117, 12.754, 2.398], [6.688, 5.091, 9.121], [5.847, 10.892, 10.965], [14.225, 1.484, 2.997], [1.878, 12.086, 2.545], [7.82, 5.67, 3.259], [2.938, 1.508, 4.066], [1.506, 0.492, 14.41]]}}, "notes_on_the_results": {"why_null": "Values of youngs_modulus_gpa, bulk_modulus_gpa and shear_modulus_gpa that aren't known to be sound are left out."}, "run_times": ["melt and quench on a learned NEP in LAMMPS, and an anneal on PET-MAD-S 1.6, 6 runs (100 atoms): 1,444 to 1,556 s each on 4 vCPUs (AMD EPYC).", "r²SCAN+rVV10 relaxation in our DFT code, 6 runs (100 atoms): 65 to 104 s each on 8 vCPUs (AMD EPYC).", "r²SCAN optical spectrum and HSE06 levels in our DFT code, 6 runs (100 atoms): 100 to 402 s each on 16 vCPUs (AMD EPYC, Intel Xeon)."]}